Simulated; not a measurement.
{"formula": "Li(NH3)B3H8", "space_group": "Cc", "property": "electronic permittivity and Born charges", "method": {"name": "HSE06 perturbation theory, with the ions held, on the structure from r²SCAN+rVV10", "program": "dft", "known_error": "In our tests of HSE06 on 19 crystals without moments, the electronic permittivity was typically 2% from the measured one, and at worst 35% too low, but no tested crystal was molecular or hydrogen-bonded."}, "notes": ["The indices and the reflectance, at normal incidence, hold well below the gap and above the vibrations, and the polarisability is by Clausius and Mossotti's relation. A single permittivity is a mean over directions, and the single index and the reflectance follow from the mean electronic permittivity. The principal indices are listed lowest first, and the birefringence is their spread.", "Tensors have x along a and y in the plane of a and b, and a Born tensor is that of the atom at its site's listed position, with a row for each direction of the field. An element's sites are numbered in the structure's order.", "The structure's stability wasn't tested in HSE06.", "The remaining notes are on the crystal's structure and ground state.", "The gap in r²SCAN+rVV10 is typically 20 to 30% too narrow, by our tests."], "values": {"electronic_permittivity": 2.34, "refractive_index": 1.53, "principal_refractive_indices": [1.524, 1.524, 1.541], "birefringence": 0.017, "reflectance_below_the_gap": 0.044, "electronic_polarisability_Å3_per_formula_unit": 9.93, "electronic_permittivity_tensor": [[2.36, 0, 0.02], [0, 2.32, 0], [0.02, 0, 2.34]], "born_charges_e": [{"site": "Li", "mean": 0.93, "tensor": [[0.74, 0.02, -0.17], [0.05, 0.93, -0.2], [-0.17, -0.14, 1.11]]}, {"site": "B1", "mean": 0.59, "tensor": [[0.82, 0.04, 0.18], [0.04, 0.51, -0.18], [0.19, -0.2, 0.44]]}, {"site": "B2", "mean": 0.06, "tensor": [[-0.22, -0.13, -0.12], [-0.15, 0.16, 0.02], [-0.12, 0.08, 0.23]]}, {"site": "B3", "mean": 0.05, "tensor": [[-0.05, -0.15, -0.17], [-0.18, 0.07, -0.19], [-0.2, -0.2, 0.13]]}, {"site": "N", "mean": -0.73, "tensor": [[-0.73, -0.07, 0.01], [-0.06, -0.85, 0.03], [-0.01, -0.01, -0.63]]}, {"site": "H1", "mean": -0.26, "tensor": [[-0.22, -0.01, 0.12], [-0.03, -0.14, 0.09], [0.11, 0.04, -0.42]]}, {"site": "H2", "mean": -0.23, "tensor": [[-0.15, 0, -0.02], [0.03, -0.37, -0.15], [0, -0.07, -0.17]]}, {"site": "H3", "mean": 0.28, "tensor": [[0.3, 0.04, 0.01], [0.02, 0.33, -0.1], [0.01, -0.16, 0.21]]}, {"site": "H4", "mean": -0.26, "tensor": [[-0.15, -0.17, 0.05], [-0.16, -0.36, 0.09], [0.03, 0.09, -0.27]]}, {"site": "H5", "mean": -0.27, "tensor": [[-0.11, 0.05, -0.01], [0.07, -0.16, 0.03], [0.04, -0.04, -0.53]]}, {"site": "H6", "mean": -0.11, "tensor": [[-0.17, 0.07, -0.13], [-0.13, -0.14, 0.12], [-0.01, 0.19, -0.02]]}, {"site": "H7", "mean": -0.26, "tensor": [[-0.2, -0.08, -0.04], [-0.07, -0.28, -0.2], [-0.01, -0.2, -0.3]]}, {"site": "H8", "mean": -0.25, "tensor": [[-0.31, 0, 0.2], [0.05, -0.11, 0.04], [0.18, 0.07, -0.31]]}, {"site": "H9", "mean": 0.28, "tensor": [[0.25, 0.01, 0.03], [0.03, 0.28, 0.01], [0.02, 0.01, 0.29]]}, {"site": "H10", "mean": -0.1, "tensor": [[-0.18, 0.18, 0.02], [-0.01, -0.13, -0.12], [-0.1, -0.04, 0.01]]}, {"site": "H11", "mean": 0.29, "tensor": [[0.39, 0.1, 0.05], [0.07, 0.24, -0.09], [0.04, -0.08, 0.24]]}]}, "structure": {"cell": {"a": 8.288, "b": 8.709, "c": 7.927, "beta": 109.76}, "sites": [["Li", "4a", 0, 0.1104, 0], ["B", "4a", 0.0521, 0.2383, 0.6235], ["B", "4a", 0.1317, 0.0704, 0.7589], ["B", "4a", 0.4072, 0.4011, 0.1602], ["N", "4a", 0.477, 0.1698, 0.5581], ["H", "4a", 0.065, 0.2408, 0.4767], ["H", "4a", 0.067, 0.3591, 0.6999], ["H", "4a", -0.0022, 0.3496, 0.1901], ["H", "4a", 0.1864, 0.0414, 0.2055], ["H", "4a", 0.1858, 0.0771, 0.9204], ["H", "4a", 0.2177, 0.1772, 0.7226], ["H", "4a", 0.332, 0.5063, 0.5473], ["H", "4a", 0.3339, 0.382, 0.2667], ["H", "4a", 0.3604, 0.1234, 0.4909], ["H", "4a", 0.3703, 0.2771, 0.0727], ["H", "4a", 0.5637, 0.1026, 0.528]], "relaxed_in": "r²SCAN+rVV10", "starting_structure": "a measured one from the Crystallography Open Database"}, "ground_state": {"method": "r²SCAN+rVV10", "program": "dft", "energy_above_hull_meV_per_atom": 78, "magnetic_order": "none"}, "notes_on_the_results": {"notes": ["The remaining notes are on the crystal's structure and ground state.", "Its volume ends 11% smaller than in the measured structure from which it began. The calculation leaves out thermal and zero-point expansion."]}, "run_times": {"this_property": ["HSE06 single point (32 atoms, 12 k-points): 11 s on 16 vCPUs (AMD EPYC).", "HSE06 DFPT permittivity and Born charges with their ground state (32 atoms, 12 k-points, further k-points of its own for the field's response): 35 s on 16 vCPUs (AMD EPYC).", "Together these used 12 vCPU-minutes."]}}